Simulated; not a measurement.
{"formula": "Tm2Ni2In", "space_group": "Cmmm", "property": "orbital make-up of the electronic states", "method": {"name": "r²SCAN, with Löwdin's projections of the states", "program": "our DFT code", "known_error": "In our tests on 61 crystals, our DFT code and VASP agreed within 0.05 eV on a centre and 1 point on a share nine times in ten, but another choice of orbitals often changes a share by 10 to 60% of itself, and typically moves a centre by 0.1 eV, or by 0.3 for an early metal's d and 0.7 for a metal's p."}, "notes": ["Our DFT code projects the states on free atoms' orbitals, made orthogonal by Löwdin's method, and our own script averages over energy, so counts and shares are approximate.", "A shell's centre is the mean energy of the middle 80% of its filled states, over all its element's atoms, and its marks are the means around their 10% and 90% points. Its count includes its share of the bonds, so a formally empty shell has one too.", "Energies are from the Fermi level, and states are counted down to −12 eV, or −17 for Tm 5d, In 5s and In 5p. A shell may have gaps between its marks, so its centre is a mean and needn't be a level. Weight in a distant band can pull a mark far out, and the centre too.", "Densities of states are of both spins, and are converged to about 5%, except beside narrow peaks and in dips. Those at the Fermi level are averaged over about 0.1 eV, so beside a steep edge they take in its tail.", "The rest of the states lies in shells that aren't named, such as most elements' outer s, or in no orbital, as between the atoms. Most metals' empty p shells aren't projected on, so their neighbours' counts and shares take in part of that weight.", "The d shell of Tm is wide enough to take in part of the neighbours' states, so its weight in the filled states and at the Fermi level can be too high.", "These states are calculated without spin–orbit coupling, which would split In 5p.", "The remaining notes are on the crystal's structure and ground state.", "Tm is calculated as trivalent, with its 4f electrons held in the core, so their moment and levels are left out. Its PAW file is pslibrary's, regenerated with an added f projector that was set by agreement with VASP."], "caution": "The crystal's structure or ground state is in some doubt; see the notes after the results.", "values": {"filled_shells": {"Tm 5d": {"electrons_per_atom": 2.2, "centre_eV": -2.4, "lower_mark_eV": -4.9, "upper_mark_eV": -0.5}, "Ni 3d": {"electrons_per_atom": 8.9, "centre_eV": -1.97, "lower_mark_eV": -3.0, "upper_mark_eV": -0.9}, "In 5s": {"electrons_per_atom": 1.2, "centre_eV": -5.82, "lower_mark_eV": -7.6, "upper_mark_eV": -2.7}, "In 5p": {"electrons_per_atom": 2.3, "centre_eV": -2.26, "lower_mark_eV": -5.4, "upper_mark_eV": -0.5}}, "states_at_the_fermi_level_per_eV_per_atom": 0.49, "mean_states_per_eV_per_atom_in_ranges_from_the_fermi_level": {"−1.5 to 0 eV": 1.1, "−0.3 to 0 eV": 0.5, "0 to 0.3 eV": 0.54, "0 to 1.5 eV": 0.59}, "shares_at_the_fermi_level_percent": {"Tm 5d": 36, "Ni 3d": 31, "In 5p": 17, "In 5s": 1, "the rest": 14}, "states_at_the_fermi_level_per_eV_per_atom_of_its_element": {"Tm 5d": 0.44, "Ni 3d": 0.38, "In 5s": 0.037, "In 5p": 0.42}}, "structure": {"cell": {"a": 3.85, "b": 14.049, "c": 3.574}, "sites": [["Tm", "4i", 0, 0.1394, 0], ["Ni", "4j", 0, 0.3011, 0.5], ["In", "2c", 0.5, 0, 0.5]], "relaxed_in": "r²SCAN", "starting_structure": "a calculated one from the Materials Project"}, "ground_state": {"method": "r²SCAN", "program": "our DFT code", "energy_above_hull_meV_per_atom": 0, "magnetic_order_without_4f_moments": "none"}, "notes_on_the_results": {"notes": ["Within 1.5 eV of the Fermi level the density of states, per eV and atom and averaged over about 0.1 eV, is highest (2.46) at the lower end of that range. Within 1.5 eV of the Fermi level it is lowest (0.49) at the Fermi level.", "The remaining notes are on the crystal's structure and ground state.", "Learned potentials relaxed some other structures of this formula and put them higher, and DFT didn't calculate them, so one may still be lower."]}, "run_times": {"this_property": ["Our DFT code, r²SCAN single point with density of states (5 atoms, 10×10×10 k-mesh, 18×18×18 k-mesh for the density of states): 28 s on 16 vCPUs (AMD EPYC)."]}}